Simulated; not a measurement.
{"formula": "AgAl11O17", "space_group": "Cmcm", "property": "spin–orbit splittings at the band edges", "method": {"name": "r²SCAN with spin–orbit coupling", "program": "dft", "known_error": "In our tests on 11 semiconductors with no atom heavier than tellurium, r²SCAN's split-off energies were typically 5% under the measured ones (in Carrier and Wei, arXiv:cond-mat/0403409), while its gaps are usually too narrow, and its spin splittings have had only one test against measurement (Sakano et al., arXiv:1205.3005)."}, "notes": ["The bands, and so the gap, were made self-consistent with spin–orbit coupling, with no atom moved.", "The crystal has an inversion, which with time reversal keeps every level twofold, so no band's spins are split.", "Coordinates of k are in the reciprocal axes of the conventional cell.", "The remaining notes are on the crystal's structure and ground state.", "r²SCAN puts Cu's and Ag's filled d levels too high, so such a compound's gap is typically 0.8 to 1.5 eV too narrow, and can close."], "structure": {"cell": {"a": 5.593, "b": 9.699, "c": 22.574}, "sites": [["Ag", "4c", 0, 0.2796, 0.25], ["Al", "4a", 0, 0, 0], ["Al", "8f", 0, 0.1674, 0.1061], ["Al", "8f", 0, 0.3332, 0.6756], ["Al", "8f", 0, 0.3331, 0.5248], ["Al", "16h", 0.2485, 0.4167, 0.1072], ["O", "4c", 0, 0.675, 0.25], ["O", "8f", 0, 0.0007, 0.1413], ["O", "8f", 0, 0.1572, 0.5502], ["O", "8f", 0, 0.3335, 0.0554], ["O", "8f", 0, 0.4987, 0.1451], ["O", "16h", 0.2352, 0.0792, 0.0496], ["O", "16h", 0.244, 0.2514, 0.1461]], "relaxed_in": "r²SCAN", "starting_structure": "a calculated one from the Materials Project"}, "values": {"r²SCAN_gap_without_the_coupling_eV": 3.75, "r²SCAN_gap_with_the_coupling_eV": 3.68, "valence_top_at": "near k = (0.5, 0, 0)", "conduction_bottom_at": "Γ", "valence_spin_splitting_meV": 0, "valence_spin_splitting_coefficient_α_eV_Å": 0, "conduction_spin_splitting_meV": 0, "conduction_spin_splitting_coefficient_α_eV_Å": 0}, "ground_state": {"method": "r²SCAN", "program": "dft", "energy_above_hull_meV_per_atom": 44, "magnetic_order": "none"}, "notes_on_the_results": {"notes": ["Without the coupling, neither edge is a threefold level that lies clear of the other bands, so no split-off energy is given."]}, "run_times": {"this_property": ["r²SCAN+SOC single point with band energies (58 atoms, 16 k-points, with a search for the band edges over many further k-points): 46 s on 16 vCPUs (Intel Xeon)."]}}